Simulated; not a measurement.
{"material": "amorphous Ba₀.₆Ca₀.₄O₁ on GaN", "family": "amorphous insulators on GaN and silicon carbide", "design": {"channel": "GaN", "host": "Ba", "guest": "Ca", "share": 0.4, "nitrogen": 0}, "what": "one periodic stack of amorphous Ba₀.₆Ca₀.₄O₁ and GaN(0001), with two interfaces", "formula": "Ba30Ca20Ga120H18N120O59", "method": "Quenched from the melt with the learned potential PET-MAD, and partly relaxed in r²SCAN with the channel's inner planes held. The barriers use this stack's line-up, HSE06 edges for the channel, and dielectric-dependent PBE0 edges for the vibrating glass. The channel is two mirrored halves, whose backs are capped with hydrogen and face each other across a gap.", "check_against_measurements": {"summary": "Barriers for holes were compared with 18 photoemission values from three groups, mostly of simple oxides on GaN. A change of insulator within one group's values was 0.63 eV off, against 1.03 eV for predicting no change, but among the metal oxides alone it was hardly better than predicting no change. Barriers for electrons failed the same check (1.6 eV off, no better than no change), and oxynitrides, the interface's own dipole and the other properties are unchecked.", "properties": {"barrier for holes": {"bar": "missed, with an error in a change of 0.63 eV, where 0.5 was allowed and predicting no change gives 1.03", "least_change_taken_as_resolved": "0.65 eV"}}, "failed": {"barrier for electrons": "an error in a change of 1.63 eV, against a bar of 0.50 and 1.60 for predicting no change"}}, "known_limit": "Against 12 measured cases on GaN and SiC, ten of this method's conduction edges were within about 0.8 eV, as often high as low. MgO's was about 3 eV too low, and that of an oxide of Al and Ti 1.5 eV too high. So a change in the barrier for electrons between insulators was no better than predicting none.", "caveats": ["By our own rule, a cell is partly crystallised if its cations' strongest Bragg peak is over half a perfect crystal's. Glassy ones have 0.15 to 0.4 of it, and some lie between.", "The hybrid's gaps of these glasses can miss those of real films by about 2 eV either way. Silica's is 9.9 eV against a measured 8.9 (Afanas'ev and Stesmans, 2000), and MgO's barriers on GaN are 2.3 eV for holes and 0.1 for electrons, against a measured 1.2 and 2.8 (Supardan and colleagues, 2019)."], "quench_ps": 13.8, "partly_crystallised": false, "strongest_bragg_peak_of_the_cations": 0.207, "barriers_ev": {"electrons": 1.252, "holes": -0.184}, "r2scan_gap_at_one_k_point_ev": 1.18, "largest_force_left_ev_angstrom": 0.045, "structure_from_learned_potential": {"lattice_angstrom": [[9.567, 5.524, 0.0], [-9.567, 5.524, 0.0], [0.0, 0.0, 52.914]], "sites_fractional": [["Ga", 0.9975, 0.5051, 0.5323], ["Ga", 0.1653, 0.8343, 0.5215], ["Ga", 0.0226, 0.0057, 0.5286], ["Ga", 0.1696, 0.3395, 0.5195], ["Ga", 0.3367, 0.6675, 0.531], ["Ga", 0.313, 0.1538, 0.5293], ["Ga", 0.4872, 0.4836, 0.5313], ["Ga", 0.666, 0.8359, 0.5339], ["Ga", 0.494, 0.9976, 0.5319], ["Ga", 0.6658, 0.3258, 0.5322], ["Ga", 0.8316, 0.6729, 0.5334], ["Ga", 0.8498, 0.1669, 0.533], ["N", 0.1672, 0.6666, 0.5181], ["N", 0.3331, 0.0006, 0.5164], ["N", 0.1675, 0.1744, 0.5138], ["N", 0.3368, 0.5057, 0.5161], ["N", 0.501, 0.835, 0.519], ["N", 0.4937, 0.3191, 0.5191], ["N", 0.658, 0.6613, 0.5209], ["N", 0.8439, 0.997, 0.52], ["N", 0.6737, 0.1606, 0.5202], ["N", 0.8295, 0.502, 0.52], ["N", 0.9965, 0.83, 0.5164], ["N", 0.0006, 0.3398, 0.5181], ["Ga", 0.1668, 0.6638, 0.4806], ["Ga", 0.3364, 0.0023, 0.4797], ["Ga", 0.1669, 0.1654, 0.4781], ["Ga", 0.3376, 0.504, 0.4795], ["Ga", 0.5012, 0.8343, 0.4821], ["Ga", 0.5001, 0.3319, 0.4819], ["Ga", 0.6657, 0.6666, 0.4829], ["Ga", 0.8336, 0.9992, 0.4823], ["Ga", 0.6676, 0.1658, 0.4826], ["Ga", 0.8321, 0.5007, 0.4825], ["Ga", 0.9965, 0.8319, 0.4797], ["Ga", 0.9958, 0.3335, 0.4804], ["N", 0.0, 0.5, 0.4691], ["N", 0.1667, 0.8333, 0.4691], ["N", 0.0, 0.0, 0.4691], ["N", 0.1667, 0.3333, 0.4691], ["N", 0.3333, 0.6667, 0.4691], ["N", 0.3333, 0.1667, 0.4691], ["N", 0.5, 0.5, 0.4691], ["N", 0.6667, 0.8333, 0.4691], ["N", 0.5, 0.0, 0.4691], ["N", 0.6667, 0.3333, 0.4691], ["N", 0.8333, 0.6667, 0.4691], ["N", 0.8333, 0.1667, 0.4691], ["Ga", 0.0, 0.5, 0.4321], ["Ga", 0.1667, 0.8333, 0.4321], ["Ga", 0.0, 0.0, 0.4321], ["Ga", 0.1667, 0.3333, 0.4321], ["Ga", 0.3333, 0.6667, 0.4321], ["Ga", 0.3333, 0.1667, 0.4321], ["Ga", 0.5, 0.5, 0.4321], ["Ga", 0.6667, 0.8333, 0.4321], ["Ga", 0.5, 0.0, 0.4321], ["Ga", 0.6667, 0.3333, 0.4321], ["Ga", 0.8333, 0.6667, 0.4321], ["Ga", 0.8333, 0.1667, 0.4321], ["N", 0.1667, 0.6667, 0.42], ["N", 0.3333, 1.0, 0.42], ["N", 0.1667, 0.1667, 0.42], ["N", 0.3333, 0.5, 0.42], ["N", 0.5, 0.8333, 0.42], ["N", 0.5, 0.3333, 0.42], ["N", 0.6667, 0.6667, 0.42], ["N", 0.8333, 1.0, 0.42], ["N", 0.6667, 0.1667, 0.42], ["N", 0.8333, 0.5, 0.42], ["N", 0.0, 0.8333, 0.42], ["N", 1.0, 0.3333, 0.42], ["Ga", 0.1667, 0.6667, 0.383], ["Ga", 0.3333, 1.0, 0.383], ["Ga", 0.1667, 0.1667, 0.383], ["Ga", 0.3333, 0.5, 0.383], ["Ga", 0.5, 0.8333, 0.383], ["Ga", 0.5, 0.3333, 0.383], ["Ga", 0.6667, 0.6667, 0.383], ["Ga", 0.8333, 1.0, 0.383], ["Ga", 0.6667, 0.1667, 0.383], ["Ga", 0.8333, 0.5, 0.383], ["Ga", 0.0, 0.8333, 0.383], ["Ga", 1.0, 0.3333, 0.383], ["N", 0.0, 0.5, 0.3709], ["N", 0.1667, 0.8333, 0.3709], ["N", 0.0, 0.0, 0.3709], ["N", 0.1667, 0.3333, 0.3709], ["N", 0.3333, 0.6667, 0.3709], ["N", 0.3333, 0.1667, 0.3709], ["N", 0.5, 0.5, 0.3709], ["N", 0.6667, 0.8333, 0.3709], ["N", 0.5, 0.0, 0.3709], ["N", 0.6667, 0.3333, 0.3709], ["N", 0.8333, 0.6667, 0.3709], ["N", 0.8333, 0.1667, 0.3709], ["Ga", 0.0, 0.5, 0.3339], ["Ga", 0.1667, 0.8333, 0.3339], ["Ga", 0.0, 0.0, 0.3339], ["Ga", 0.1667, 0.3333, 0.3339], ["Ga", 0.3333, 0.6667, 0.3339], ["Ga", 0.3333, 0.1667, 0.3339], ["Ga", 0.5, 0.5, 0.3339], ["Ga", 0.6667, 0.8333, 0.3339], ["Ga", 0.5, 0.0, 0.3339], ["Ga", 0.6667, 0.3333, 0.3339], ["Ga", 0.8333, 0.6667, 0.3339], ["Ga", 0.8333, 0.1667, 0.3339], ["N", 0.1667, 0.6667, 0.3218], ["N", 0.3333, 1.0, 0.3218], ["N", 0.1667, 0.1667, 0.3218], ["N", 0.3333, 0.5, 0.3218], ["N", 0.5, 0.8333, 0.3218], ["N", 0.5, 0.3333, 0.3218], ["N", 0.6667, 0.6667, 0.3218], ["N", 0.8333, 1.0, 0.3218], ["N", 0.6667, 0.1667, 0.3218], ["N", 0.8333, 0.5, 0.3218], ["N", 0.0, 0.8333, 0.3218], ["N", 1.0, 0.3333, 0.3218], ["H", 0.3333, 1.0, 0.3025], ["H", 0.1667, 0.1667, 0.3025], ["H", 0.3333, 0.5, 0.3025], ["H", 0.5, 0.8333, 0.3025], ["H", 0.6667, 0.6667, 0.3025], ["H", 0.6667, 0.1667, 0.3025], ["H", 0.8333, 0.5, 0.3025], ["H", 0.0, 0.8333, 0.3025], ["H", 1.0, 0.3333, 0.3025], ["Ga", 0.0002, 0.4977, 0.0097], ["Ga", 0.1741, 0.8299, 0.9971], ["Ga", 0.9972, 0.9984, 0.9976], ["Ga", 0.1674, 0.3476, 0.9983], ["Ga", 0.3336, 0.6617, 0.0107], ["Ga", 0.3258, 0.1605, 0.9956], ["Ga", 0.5029, 0.5003, 0.9981], ["Ga", 0.6709, 0.8333, 0.0068], ["Ga", 0.5013, 0.9996, 0.9978], ["Ga", 0.6674, 0.3281, 0.9981], ["Ga", 0.8418, 0.6661, 0.998], ["Ga", 0.8366, 0.171, 0.9976], ["N", 0.1683, 0.6665, 0.0141], ["N", 0.3345, 0.9984, 0.0106], ["N", 0.1637, 0.1719, 0.0095], ["N", 0.3389, 0.4977, 0.0137], ["N", 0.5015, 0.8318, 0.013], ["N", 0.498, 0.33, 0.0098], ["N", 0.6733, 0.666, 0.0116], ["N", 0.8343, 0.003, 0.0121], ["N", 0.6673, 0.1623, 0.0115], ["N", 0.8325, 0.4988, 0.0127], ["N", 0.007, 0.8341, 0.0106], ["N", 0.9988, 0.3306, 0.0138], ["Ga", 0.166, 0.6695, 0.0515], ["Ga", 0.3336, 0.0008, 0.0477], ["Ga", 0.1671, 0.1669, 0.0473], ["Ga", 0.3338, 0.4951, 0.0504], ["Ga", 0.5023, 0.8372, 0.0509], ["Ga", 0.4988, 0.3311, 0.0474], ["Ga", 0.6673, 0.6641, 0.0493], ["Ga", 0.8366, 0.0032, 0.0494], ["Ga", 0.6672, 0.1665, 0.0482], ["Ga", 0.8294, 0.4994, 0.0499], ["Ga", 0.0012, 0.834, 0.0478], ["Ga", 0.9998, 0.3296, 0.0503], ["N", 0.0, 0.5, 0.0612], ["N", 0.1667, 0.8333, 0.0612], ["N", 0.0, 0.0, 0.0612], ["N", 0.1667, 0.3333, 0.0612], ["N", 0.3333, 0.6667, 0.0612], ["N", 0.3333, 0.1667, 0.0612], ["N", 0.5, 0.5, 0.0612], ["N", 0.6667, 0.8333, 0.0612], ["N", 0.5, 0.0, 0.0612], ["N", 0.6667, 0.3333, 0.0612], ["N", 0.8333, 0.6667, 0.0612], ["N", 0.8333, 0.1667, 0.0612], ["Ga", 0.0, 0.5, 0.0982], ["Ga", 0.1667, 0.8333, 0.0982], ["Ga", 0.0, 0.0, 0.0982], ["Ga", 0.1667, 0.3333, 0.0982], ["Ga", 0.3333, 0.6667, 0.0982], ["Ga", 0.3333, 0.1667, 0.0982], ["Ga", 0.5, 0.5, 0.0982], ["Ga", 0.6667, 0.8333, 0.0982], ["Ga", 0.5, 0.0, 0.0982], ["Ga", 0.6667, 0.3333, 0.0982], ["Ga", 0.8333, 0.6667, 0.0982], ["Ga", 0.8333, 0.1667, 0.0982], ["N", 0.1667, 0.6667, 0.1103], ["N", 0.3333, 1.0, 0.1103], ["N", 0.1667, 0.1667, 0.1103], ["N", 0.3333, 0.5, 0.1103], ["N", 0.5, 0.8333, 0.1103], ["N", 0.5, 0.3333, 0.1103], ["N", 0.6667, 0.6667, 0.1103], ["N", 0.8333, 1.0, 0.1103], ["N", 0.6667, 0.1667, 0.1103], ["N", 0.8333, 0.5, 0.1103], ["N", 0.0, 0.8333, 0.1103], ["N", 1.0, 0.3333, 0.1103], ["Ga", 0.1667, 0.6667, 0.1472], ["Ga", 0.3333, 1.0, 0.1472], ["Ga", 0.1667, 0.1667, 0.1472], ["Ga", 0.3333, 0.5, 0.1472], ["Ga", 0.5, 0.8333, 0.1472], ["Ga", 0.5, 0.3333, 0.1472], ["Ga", 0.6667, 0.6667, 0.1472], ["Ga", 0.8333, 1.0, 0.1472], ["Ga", 0.6667, 0.1667, 0.1472], ["Ga", 0.8333, 0.5, 0.1472], ["Ga", 0.0, 0.8333, 0.1472], ["Ga", 1.0, 0.3333, 0.1472], ["N", 0.0, 0.5, 0.1593], ["N", 0.1667, 0.8333, 0.1593], ["N", 0.0, 0.0, 0.1593], ["N", 0.1667, 0.3333, 0.1593], ["N", 0.3333, 0.6667, 0.1593], ["N", 0.3333, 0.1667, 0.1593], ["N", 0.5, 0.5, 0.1593], ["N", 0.6667, 0.8333, 0.1593], ["N", 0.5, 0.0, 0.1593], ["N", 0.6667, 0.3333, 0.1593], ["N", 0.8333, 0.6667, 0.1593], ["N", 0.8333, 0.1667, 0.1593], ["Ga", 0.0, 0.5, 0.1963], ["Ga", 0.1667, 0.8333, 0.1963], ["Ga", 0.0, 0.0, 0.1963], ["Ga", 0.1667, 0.3333, 0.1963], ["Ga", 0.3333, 0.6667, 0.1963], ["Ga", 0.3333, 0.1667, 0.1963], ["Ga", 0.5, 0.5, 0.1963], ["Ga", 0.6667, 0.8333, 0.1963], ["Ga", 0.5, 0.0, 0.1963], ["Ga", 0.6667, 0.3333, 0.1963], ["Ga", 0.8333, 0.6667, 0.1963], ["Ga", 0.8333, 0.1667, 0.1963], ["N", 0.1667, 0.6667, 0.2084], ["N", 0.3333, 1.0, 0.2084], ["N", 0.1667, 0.1667, 0.2084], ["N", 0.3333, 0.5, 0.2084], ["N", 0.5, 0.8333, 0.2084], ["N", 0.5, 0.3333, 0.2084], ["N", 0.6667, 0.6667, 0.2084], ["N", 0.8333, 1.0, 0.2084], ["N", 0.6667, 0.1667, 0.2084], ["N", 0.8333, 0.5, 0.2084], ["N", 0.0, 0.8333, 0.2084], ["N", 1.0, 0.3333, 0.2084], ["H", 0.3333, 1.0, 0.2277], ["H", 0.1667, 0.1667, 0.2277], ["H", 0.3333, 0.5, 0.2277], ["H", 0.5, 0.8333, 0.2277], ["H", 0.6667, 0.6667, 0.2277], ["H", 0.6667, 0.1667, 0.2277], ["H", 0.8333, 0.5, 0.2277], ["H", 0.0, 0.8333, 0.2277], ["H", 1.0, 0.3333, 0.2277], ["Ba", 0.7194, 0.7993, 0.6491], ["O", 0.8103, 0.9728, 0.7919], ["O", 0.1708, 0.4256, 0.9675], ["O", 0.1063, 0.3019, 0.7882], ["O", 0.7135, 0.8463, 0.8642], ["O", 0.2996, 0.1357, 0.9614], ["O", 0.9629, 0.5782, 0.7099], ["Ba", 0.4994, 0.6186, 0.5923], ["Ca", 0.8978, 0.9565, 0.5808], ["Ba", 0.778, 0.3094, 0.718], ["Ba", 0.2911, 0.9728, 0.8195], ["O", 0.3809, 0.1902, 0.8973], ["Ca", 0.3637, 0.1358, 0.6943], ["O", 0.1341, 0.8153, 0.7565], ["O", 0.5558, 0.4361, 0.6165], ["O", 0.6484, 0.8345, 0.9266], ["O", 0.4504, 0.9971, 0.5654], ["Ca", 0.0823, 0.0627, 0.6517], ["O", 0.3026, 0.8928, 0.696], ["Ba", 0.1556, 0.0372, 0.8756], ["Ca", 0.4967, 0.3963, 0.8724], ["O", 0.7109, 0.3796, 0.7574], ["O", 0.0177, 0.5161, 0.5666], ["O", 0.6465, 0.0241, 0.7395], ["Ba", 0.515, 0.604, 0.7079], ["O", 0.9593, 0.9722, 0.964], ["O", 0.9203, 0.4893, 0.641], ["Ba", 0.4271, 0.2266, 0.5884], ["O", 0.9157, 0.003, 0.6211], ["O", 0.8761, 0.1953, 0.9642], ["Ca", 0.8298, 0.9279, 0.8999], ["O", 0.9682, 0.8327, 0.9059], ["Ca", 0.3498, 0.3695, 0.6421], ["Ca", 0.6921, 0.0474, 0.9412], ["O", 0.4546, 0.5805, 0.6598], ["O", 0.6577, 0.1668, 0.6202], ["O", 0.7313, 0.1968, 0.8499], ["Ca", 0.6933, 0.6782, 0.9423], ["Ca", 0.1829, 0.7147, 0.724], ["Ba", 0.4449, 0.9881, 0.6467], ["O", 0.4857, 0.5251, 0.7839], ["O", 0.4378, 0.8315, 0.7842], ["Ca", 0.6701, 0.1012, 0.5811], ["O", 0.1176, 0.2719, 0.6638], ["Ba", 0.8637, 0.2003, 0.7713], ["O", 0.5777, 0.1735, 0.6886], ["O", 0.3568, 0.1651, 0.7827], ["O", 0.5026, 0.9572, 0.9648], ["O", 0.6213, 0.1315, 0.9095], ["Ba", 0.0952, 0.2036, 0.941], ["Ba", 0.0314, 0.7235, 0.67], ["O", 0.1639, 0.0467, 0.555], ["Ba", 0.5174, 0.3296, 0.9369], ["Ba", 0.3594, 0.9687, 0.9273], ["O", 0.9345, 0.493, 0.8991], ["Ba", 0.6787, 0.3396, 0.821], ["O", 0.972, 0.147, 0.7336], ["Ca", 0.5352, 0.9612, 0.7036], ["O", 0.3395, 0.7069, 0.9081], ["O", 0.4124, 0.5312, 0.8565], ["Ba", 0.6232, 0.6753, 0.8273], ["O", 0.5058, 0.5351, 0.9646], ["O", 0.2854, 0.9, 0.8655], ["Ba", 0.0743, 0.0512, 0.7757], ["Ca", 0.5044, 0.0995, 0.8721], ["Ca", 0.0279, 0.8393, 0.9467], ["O", 0.318, 0.6374, 0.5648], ["Ca", 0.1454, 0.4111, 0.5753], ["O", 0.4494, 0.2158, 0.842], ["O", 0.4077, 0.4157, 0.5623], ["O", 0.3957, 0.3187, 0.7187], ["Ca", 0.8281, 0.2601, 0.8886], ["O", 0.2499, 0.7817, 0.6277], ["Ba", 0.214, 0.7825, 0.5829], ["O", 0.6201, 0.5541, 0.9055], ["O", 0.9374, 0.8848, 0.6765], ["Ca", 0.8368, 0.954, 0.7102], ["O", 0.9046, 0.1775, 0.5668], ["O", 0.109, 0.0498, 0.827], ["Ba", 0.8635, 0.0604, 0.8372], ["O", 0.221, 0.4254, 0.6132], ["Ba", 0.1714, 0.3303, 0.7114], ["Ba", 0.6645, 0.3529, 0.6509], ["Ca", 0.4908, 0.3568, 0.7597], ["O", 0.729, 0.7654, 0.7346], ["O", 0.8519, 0.6494, 0.9639], ["Ca", 0.8273, 0.6148, 0.8865], ["O", 0.864, 0.7282, 0.5666], ["Ba", 0.1831, 0.6367, 0.8747], ["O", 0.3022, 0.5989, 0.7267], ["O", 0.3235, 0.1479, 0.6515], ["Ca", 0.5264, 0.6963, 0.89], ["O", 0.9574, 0.1571, 0.898], ["O", 0.1776, 0.7825, 0.964], ["Ba", 0.9304, 0.2453, 0.631], ["O", 0.6638, 0.9092, 0.6812], ["O", 0.6955, 0.3282, 0.9648], ["O", 0.707, 0.5259, 0.8496], ["Ba", 0.3739, 0.6759, 0.9514], ["Ba", 0.8694, 0.6552, 0.7496], ["Ba", 0.4042, 0.9922, 0.7585], ["O", 0.6722, 0.8692, 0.5682], ["Ba", 0.2869, 0.569, 0.7759], ["O", 0.6622, 0.3068, 0.5664], ["Ba", 0.8228, 0.5125, 0.5938], ["Ba", 0.2969, 0.3173, 0.8188], ["Ca", 0.6348, 0.8493, 0.7656], ["Ba", 0.9375, 0.4631, 0.9474], ["Ba", 0.2182, 0.5679, 0.6505]]}, "structure_after_r2scan": {"lattice_angstrom": [[9.567, 5.524, 0.0], [-9.567, 5.524, 0.0], [0.0, 0.0, 52.914]], "sites_fractional": [["Ga", 0.9941, 0.5071, 0.5324], ["Ga", 0.1646, 0.8353, 0.522], ["Ga", 0.0214, 0.0056, 0.5294], ["Ga", 0.1705, 0.3405, 0.5209], ["Ga", 0.3333, 0.6674, 0.5311], ["Ga", 0.3125, 0.1542, 0.53], ["Ga", 0.4865, 0.4858, 0.5318], ["Ga", 0.6629, 0.8353, 0.5341], ["Ga", 0.4931, 0.9986, 0.5319], ["Ga", 0.6636, 0.3288, 0.5326], ["Ga", 0.8311, 0.6759, 0.5336], ["Ga", 0.8458, 0.1674, 0.5331], ["N", 0.1646, 0.6668, 0.5178], ["N", 0.3321, 0.0016, 0.5164], ["N", 0.1663, 0.1746, 0.5144], ["N", 0.3362, 0.5068, 0.5161], ["N", 0.4987, 0.8353, 0.5189], ["N", 0.4916, 0.3206, 0.5192], ["N", 0.6573, 0.6625, 0.5208], ["N", 0.8427, 0.9981, 0.5204], ["N", 0.6721, 0.1632, 0.5202], ["N", 0.8272, 0.5037, 0.5198], ["N", 0.9963, 0.8317, 0.5165], ["N", 0.0007, 0.3409, 0.5187], ["Ga", 0.1665, 0.6641, 0.4808], ["Ga", 0.3362, 0.0023, 0.48], ["Ga", 0.1669, 0.1658, 0.4787], ["Ga", 0.3371, 0.5037, 0.4799], ["Ga", 0.5008, 0.8342, 0.4822], ["Ga", 0.4995, 0.3318, 0.4822], ["Ga", 0.6653, 0.6665, 0.4831], ["Ga", 0.8338, 0.9992, 0.4827], ["Ga", 0.6674, 0.1662, 0.4828], ["Ga", 0.8316, 0.501, 0.4826], ["Ga", 0.9966, 0.8321, 0.48], ["Ga", 0.9964, 0.3338, 0.4809], ["N", 0.0, 0.5, 0.4691], ["N", 0.1667, 0.8333, 0.4691], ["N", 0.0, 0.0, 0.4691], ["N", 0.1667, 0.3333, 0.4691], ["N", 0.3333, 0.6667, 0.4691], ["N", 0.3333, 0.1667, 0.4691], ["N", 0.5, 0.5, 0.4691], ["N", 0.6667, 0.8333, 0.4691], ["N", 0.5, 0.0, 0.4691], ["N", 0.6667, 0.3333, 0.4691], ["N", 0.8333, 0.6667, 0.4691], ["N", 0.8333, 0.1667, 0.4691], ["Ga", 0.0, 0.5, 0.4321], ["Ga", 0.1667, 0.8333, 0.4321], ["Ga", 0.0, 0.0, 0.4321], ["Ga", 0.1667, 0.3333, 0.4321], ["Ga", 0.3333, 0.6667, 0.4321], ["Ga", 0.3333, 0.1667, 0.4321], ["Ga", 0.5, 0.5, 0.4321], ["Ga", 0.6667, 0.8333, 0.4321], ["Ga", 0.5, 0.0, 0.4321], ["Ga", 0.6667, 0.3333, 0.4321], ["Ga", 0.8333, 0.6667, 0.4321], ["Ga", 0.8333, 0.1667, 0.4321], ["N", 0.1667, 0.6667, 0.42], ["N", 0.3333, 1.0, 0.42], ["N", 0.1667, 0.1667, 0.42], ["N", 0.3333, 0.5, 0.42], ["N", 0.5, 0.8333, 0.42], ["N", 0.5, 0.3333, 0.42], ["N", 0.6667, 0.6667, 0.42], ["N", 0.8333, 1.0, 0.42], ["N", 0.6667, 0.1667, 0.42], ["N", 0.8333, 0.5, 0.42], ["N", 0.0, 0.8333, 0.42], ["N", 1.0, 0.3333, 0.42], ["Ga", 0.1667, 0.6667, 0.383], ["Ga", 0.3333, 1.0, 0.383], ["Ga", 0.1667, 0.1667, 0.383], ["Ga", 0.3333, 0.5, 0.383], ["Ga", 0.5, 0.8333, 0.383], ["Ga", 0.5, 0.3333, 0.383], ["Ga", 0.6667, 0.6667, 0.383], ["Ga", 0.8333, 1.0, 0.383], ["Ga", 0.6667, 0.1667, 0.383], ["Ga", 0.8333, 0.5, 0.383], ["Ga", 0.0, 0.8333, 0.383], ["Ga", 1.0, 0.3333, 0.383], ["N", 0.0, 0.5, 0.3709], ["N", 0.1667, 0.8333, 0.3709], ["N", 0.0, 0.0, 0.3709], ["N", 0.1667, 0.3333, 0.3709], ["N", 0.3333, 0.6667, 0.3709], ["N", 0.3333, 0.1667, 0.3709], ["N", 0.5, 0.5, 0.3709], ["N", 0.6667, 0.8333, 0.3709], ["N", 0.5, 0.0, 0.3709], ["N", 0.6667, 0.3333, 0.3709], ["N", 0.8333, 0.6667, 0.3709], ["N", 0.8333, 0.1667, 0.3709], ["Ga", 0.0, 0.5, 0.3339], ["Ga", 0.1667, 0.8333, 0.3339], ["Ga", 0.0, 0.0, 0.3339], ["Ga", 0.1667, 0.3333, 0.3339], ["Ga", 0.3333, 0.6667, 0.3339], ["Ga", 0.3333, 0.1667, 0.3339], ["Ga", 0.5, 0.5, 0.3339], ["Ga", 0.6667, 0.8333, 0.3339], ["Ga", 0.5, 0.0, 0.3339], ["Ga", 0.6667, 0.3333, 0.3339], ["Ga", 0.8333, 0.6667, 0.3339], ["Ga", 0.8333, 0.1667, 0.3339], ["N", 0.1667, 0.6667, 0.3218], ["N", 0.3333, 1.0, 0.3218], ["N", 0.1667, 0.1667, 0.3218], ["N", 0.3333, 0.5, 0.3218], ["N", 0.5, 0.8333, 0.3218], ["N", 0.5, 0.3333, 0.3218], ["N", 0.6667, 0.6667, 0.3218], ["N", 0.8333, 1.0, 0.3218], ["N", 0.6667, 0.1667, 0.3218], ["N", 0.8333, 0.5, 0.3218], ["N", 0.0, 0.8333, 0.3218], ["N", 1.0, 0.3333, 0.3218], ["H", 0.3333, 1.0, 0.3025], ["H", 0.1667, 0.1667, 0.3025], ["H", 0.3333, 0.5, 0.3025], ["H", 0.5, 0.8333, 0.3025], ["H", 0.6667, 0.6667, 0.3025], ["H", 0.6667, 0.1667, 0.3025], ["H", 0.8333, 0.5, 0.3025], ["H", 0.0, 0.8333, 0.3025], ["H", 1.0, 0.3333, 0.3025], ["Ga", 0.002, 0.4971, 0.0075], ["Ga", 0.1723, 0.8311, 0.9972], ["Ga", 0.9976, 0.9998, 0.9979], ["Ga", 0.1668, 0.3468, 0.9987], ["Ga", 0.3329, 0.6609, 0.0089], ["Ga", 0.3261, 0.1608, 0.996], ["Ga", 0.5028, 0.5004, 0.9978], ["Ga", 0.6705, 0.8334, 0.0061], ["Ga", 0.5016, 0.0004, 0.9975], ["Ga", 0.6672, 0.3291, 0.9976], ["Ga", 0.8404, 0.6664, 0.9979], ["Ga", 0.8349, 0.1704, 0.9978], ["N", 0.1684, 0.6666, 0.0138], ["N", 0.3345, 0.9982, 0.0108], ["N", 0.1641, 0.1724, 0.0101], ["N", 0.3392, 0.4981, 0.0137], ["N", 0.5008, 0.8315, 0.0129], ["N", 0.4984, 0.3308, 0.01], ["N", 0.6725, 0.6661, 0.0117], ["N", 0.8335, 0.0028, 0.0123], ["N", 0.6664, 0.1635, 0.0116], ["N", 0.8344, 0.4992, 0.0123], ["N", 0.006, 0.8347, 0.0109], ["N", 0.9981, 0.3302, 0.0141], ["Ga", 0.1659, 0.6689, 0.0508], ["Ga", 0.3336, 0.0007, 0.0476], ["Ga", 0.167, 0.1673, 0.0473], ["Ga", 0.334, 0.4961, 0.0501], ["Ga", 0.5016, 0.8366, 0.0503], ["Ga", 0.4989, 0.3315, 0.0473], ["Ga", 0.6673, 0.6644, 0.049], ["Ga", 0.8361, 0.003, 0.0492], ["Ga", 0.6669, 0.1666, 0.048], ["Ga", 0.8304, 0.4994, 0.0492], ["Ga", 0.0011, 0.834, 0.0477], ["Ga", 0.9996, 0.3304, 0.0501], ["N", 0.0, 0.5, 0.0612], ["N", 0.1667, 0.8333, 0.0612], ["N", 0.0, 0.0, 0.0612], ["N", 0.1667, 0.3333, 0.0612], ["N", 0.3333, 0.6667, 0.0612], ["N", 0.3333, 0.1667, 0.0612], ["N", 0.5, 0.5, 0.0612], ["N", 0.6667, 0.8333, 0.0612], ["N", 0.5, 0.0, 0.0612], ["N", 0.6667, 0.3333, 0.0612], ["N", 0.8333, 0.6667, 0.0612], ["N", 0.8333, 0.1667, 0.0612], ["Ga", 0.0, 0.5, 0.0982], ["Ga", 0.1667, 0.8333, 0.0982], ["Ga", 0.0, 0.0, 0.0982], ["Ga", 0.1667, 0.3333, 0.0982], ["Ga", 0.3333, 0.6667, 0.0982], ["Ga", 0.3333, 0.1667, 0.0982], ["Ga", 0.5, 0.5, 0.0982], ["Ga", 0.6667, 0.8333, 0.0982], ["Ga", 0.5, 0.0, 0.0982], ["Ga", 0.6667, 0.3333, 0.0982], ["Ga", 0.8333, 0.6667, 0.0982], ["Ga", 0.8333, 0.1667, 0.0982], ["N", 0.1667, 0.6667, 0.1103], ["N", 0.3333, 1.0, 0.1103], ["N", 0.1667, 0.1667, 0.1103], ["N", 0.3333, 0.5, 0.1103], ["N", 0.5, 0.8333, 0.1103], ["N", 0.5, 0.3333, 0.1103], ["N", 0.6667, 0.6667, 0.1103], ["N", 0.8333, 1.0, 0.1103], ["N", 0.6667, 0.1667, 0.1103], ["N", 0.8333, 0.5, 0.1103], ["N", 0.0, 0.8333, 0.1103], ["N", 1.0, 0.3333, 0.1103], ["Ga", 0.1667, 0.6667, 0.1472], ["Ga", 0.3333, 1.0, 0.1472], ["Ga", 0.1667, 0.1667, 0.1472], ["Ga", 0.3333, 0.5, 0.1472], ["Ga", 0.5, 0.8333, 0.1472], ["Ga", 0.5, 0.3333, 0.1472], ["Ga", 0.6667, 0.6667, 0.1472], ["Ga", 0.8333, 1.0, 0.1472], ["Ga", 0.6667, 0.1667, 0.1472], ["Ga", 0.8333, 0.5, 0.1472], ["Ga", 0.0, 0.8333, 0.1472], ["Ga", 1.0, 0.3333, 0.1472], ["N", 0.0, 0.5, 0.1593], ["N", 0.1667, 0.8333, 0.1593], ["N", 0.0, 0.0, 0.1593], ["N", 0.1667, 0.3333, 0.1593], ["N", 0.3333, 0.6667, 0.1593], ["N", 0.3333, 0.1667, 0.1593], ["N", 0.5, 0.5, 0.1593], ["N", 0.6667, 0.8333, 0.1593], ["N", 0.5, 0.0, 0.1593], ["N", 0.6667, 0.3333, 0.1593], ["N", 0.8333, 0.6667, 0.1593], ["N", 0.8333, 0.1667, 0.1593], ["Ga", 0.0, 0.5, 0.1963], ["Ga", 0.1667, 0.8333, 0.1963], ["Ga", 0.0, 0.0, 0.1963], ["Ga", 0.1667, 0.3333, 0.1963], ["Ga", 0.3333, 0.6667, 0.1963], ["Ga", 0.3333, 0.1667, 0.1963], ["Ga", 0.5, 0.5, 0.1963], ["Ga", 0.6667, 0.8333, 0.1963], ["Ga", 0.5, 0.0, 0.1963], ["Ga", 0.6667, 0.3333, 0.1963], ["Ga", 0.8333, 0.6667, 0.1963], ["Ga", 0.8333, 0.1667, 0.1963], ["N", 0.1667, 0.6667, 0.2084], ["N", 0.3333, 1.0, 0.2084], ["N", 0.1667, 0.1667, 0.2084], ["N", 0.3333, 0.5, 0.2084], ["N", 0.5, 0.8333, 0.2084], ["N", 0.5, 0.3333, 0.2084], ["N", 0.6667, 0.6667, 0.2084], ["N", 0.8333, 1.0, 0.2084], ["N", 0.6667, 0.1667, 0.2084], ["N", 0.8333, 0.5, 0.2084], ["N", 0.0, 0.8333, 0.2084], ["N", 1.0, 0.3333, 0.2084], ["H", 0.3333, 1.0, 0.2277], ["H", 0.1667, 0.1667, 0.2277], ["H", 0.3333, 0.5, 0.2277], ["H", 0.5, 0.8333, 0.2277], ["H", 0.6667, 0.6667, 0.2277], ["H", 0.6667, 0.1667, 0.2277], ["H", 0.8333, 0.5, 0.2277], ["H", 0.0, 0.8333, 0.2277], ["H", 1.0, 0.3333, 0.2277], ["Ba", 0.6829, 0.8122, 0.6503], ["O", 0.7694, 0.9455, 0.791], ["O", 0.166, 0.43, 0.9688], ["O", 0.0656, 0.3017, 0.7918], ["O", 0.6862, 0.8295, 0.8636], ["O", 0.2971, 0.1333, 0.9623], ["O", 0.9188, 0.5945, 0.7142], ["Ba", 0.4807, 0.6221, 0.5937], ["Ca", 0.8823, 0.9609, 0.5817], ["Ba", 0.7454, 0.3305, 0.7218], ["Ba", 0.2546, 0.9542, 0.8181], ["O", 0.3467, 0.171, 0.8984], ["Ca", 0.3304, 0.1501, 0.6957], ["O", 0.0937, 0.8367, 0.7603], ["O", 0.5368, 0.446, 0.6181], ["O", 0.6293, 0.8241, 0.9262], ["O", 0.4495, 0.0016, 0.5651], ["Ca", 0.0528, 0.0679, 0.6528], ["O", 0.2662, 0.9078, 0.7], ["Ba", 0.1305, 0.01, 0.8755], ["Ca", 0.4657, 0.3769, 0.8722], ["O", 0.667, 0.3901, 0.7602], ["O", 0.0042, 0.5211, 0.5667], ["O", 0.6113, 0.0202, 0.7405], ["Ba", 0.4606, 0.6036, 0.7093], ["O", 0.9613, 0.978, 0.9646], ["O", 0.9047, 0.5059, 0.6429], ["Ba", 0.4225, 0.2358, 0.5904], ["O", 0.8914, 0.0127, 0.6216], ["O", 0.8704, 0.198, 0.9647], ["Ca", 0.8043, 0.9206, 0.8987], ["O", 0.9287, 0.8145, 0.9073], ["Ca", 0.3187, 0.3769, 0.6434], ["Ca", 0.6959, 0.0546, 0.9388], ["O", 0.4249, 0.5901, 0.6604], ["O", 0.6348, 0.1878, 0.6201], ["O", 0.6968, 0.1788, 0.8494], ["Ca", 0.6892, 0.6723, 0.9398], ["Ca", 0.1405, 0.7275, 0.7287], ["Ba", 0.428, 0.0095, 0.6477], ["O", 0.4627, 0.5626, 0.7808], ["O", 0.3888, 0.8404, 0.7858], ["Ca", 0.6628, 0.1168, 0.582], ["O", 0.0908, 0.2787, 0.6646], ["Ba", 0.8243, 0.1788, 0.7721], ["O", 0.5475, 0.1941, 0.6911], ["O", 0.3249, 0.178, 0.7838], ["O", 0.5064, 0.9596, 0.9647], ["O", 0.5969, 0.1294, 0.9093], ["Ba", 0.085, 0.2072, 0.9405], ["Ba", 0.0009, 0.7383, 0.675], ["O", 0.1641, 0.047, 0.5556], ["Ba", 0.5052, 0.3203, 0.9359], ["Ba", 0.3521, 0.9648, 0.9279], ["O", 0.9146, 0.4885, 0.8974], ["Ba", 0.6379, 0.3176, 0.8193], ["O", 0.9422, 0.136, 0.7357], ["Ca", 0.503, 0.9786, 0.7046], ["O", 0.3173, 0.6884, 0.9082], ["O", 0.38, 0.5145, 0.8573], ["Ba", 0.5895, 0.6579, 0.8268], ["O", 0.5046, 0.536, 0.9645], ["O", 0.2573, 0.8796, 0.8643], ["Ba", 0.0454, 0.0433, 0.7741], ["Ca", 0.4771, 0.0816, 0.8708], ["Ca", 0.0199, 0.84, 0.9463], ["O", 0.3033, 0.6349, 0.5645], ["Ca", 0.1245, 0.412, 0.576], ["O", 0.4127, 0.1952, 0.8426], ["O", 0.406, 0.421, 0.5627], ["O", 0.3532, 0.3287, 0.7203], ["Ca", 0.7982, 0.2558, 0.8875], ["O", 0.2525, 0.801, 0.6254], ["Ba", 0.2082, 0.7944, 0.5816], ["O", 0.5971, 0.5386, 0.9045], ["O", 0.9, 0.8928, 0.6774], ["Ca", 0.7914, 0.9578, 0.7112], ["O", 0.8929, 0.1793, 0.5671], ["O", 0.072, 0.0394, 0.8291], ["Ba", 0.8286, 0.0416, 0.8349], ["O", 0.1954, 0.4318, 0.6141], ["Ba", 0.1249, 0.3319, 0.7128], ["Ba", 0.6459, 0.3736, 0.6531], ["Ca", 0.4507, 0.372, 0.7606], ["O", 0.678, 0.7615, 0.7332], ["O", 0.8474, 0.6523, 0.9639], ["Ca", 0.8018, 0.6043, 0.8842], ["O", 0.8639, 0.7362, 0.5665], ["Ba", 0.1654, 0.6199, 0.8737], ["O", 0.2426, 0.5945, 0.73], ["O", 0.2951, 0.1562, 0.6525], ["Ca", 0.503, 0.6793, 0.8897], ["O", 0.9023, 0.1469, 0.9057], ["O", 0.1709, 0.7829, 0.9641], ["Ba", 0.9083, 0.2555, 0.633], ["O", 0.6319, 0.9397, 0.6795], ["O", 0.691, 0.3327, 0.9643], ["O", 0.6733, 0.5059, 0.8484], ["Ba", 0.3733, 0.6781, 0.9509], ["Ba", 0.8183, 0.6668, 0.7537], ["Ba", 0.3784, 0.0109, 0.7587], ["O", 0.661, 0.8637, 0.568], ["Ba", 0.2398, 0.5688, 0.7787], ["O", 0.6576, 0.3153, 0.5667], ["Ba", 0.8138, 0.5223, 0.5951], ["Ba", 0.2496, 0.2958, 0.8205], ["Ca", 0.5795, 0.8262, 0.7668], ["Ba", 0.9309, 0.4644, 0.9456], ["Ba", 0.1933, 0.5865, 0.6499]]}, "definitions": "The barrier for holes is the channel's valence edge less the insulator's, and that for electrons is the insulator's conduction edge less the channel's. By our own rule, the glass's valence edge passes over one filled level for every 20 anions, which in oxides usually puts it 0.2 to 0.7 eV under the highest, and with nitrogen can put it further. Its conduction edge passes over up to as many empty levels that are spread over fewer than ten atoms.", "run_times": ["r²SCAN and HSE06 on the channel's crystal (4 atoms): 11 s on 16 vCPUs (Intel Xeon).", "melt, quench and vibrations of the glass with PET-MAD, 6 runs (96 atoms): 1,419 to 2,198 s each on 4 vCPUs (AMD EPYC).", "r²SCAN relaxation of the glass in the DFT code, 6 runs (96 atoms): 370 to 1,364 s each on 16 vCPUs (Intel Xeon).", "levels of the glass in the DFT code, once with HSE06 and twice with dielectric-dependent PBE0, 6 runs (96 atoms): 378 to 647 s each on 16 vCPUs (Intel Xeon).", "melt and quench of the insulator on the channel with PET-MAD, 10 runs (277 atoms): 812 to 1,783 s each on 16 vCPUs (AMD EPYC).", "r²SCAN relaxation of the stack in the DFT code, 10 runs (367 atoms): 680 to 2,554 s each on 16 vCPUs (Intel Xeon)."]}